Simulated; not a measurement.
{"formula": "ZrO2", "space_group": "Pca2_1", "property": "point defect", "of": {"defect": "W on Zr's site"}, "method": {"name": "HSE06 supercell at one k-point, with the atoms relaxed from where r²SCAN left them after a search in PBEsol, and corrected for its size, with r²SCAN's changes of energy in a larger supercell of 192 atoms", "program": "VASP 6.6.1, with our DFT code for the band gap and the permittivities, and pydefect 0.10.1 for the correction", "known_error": "Twelve levels of V to Ni in five semiconductors, none an oxide or halide, lay 0.2 eV too near the valence band on average and up to 0.75; those tests had no larger supercell, no relaxation in the hybrid and no 4d or 5d guest. This method failed a later check on impurities of many sorts, though it would have passed without the cases in Ge. It missed 11 of 52 measured levels, and we allowed at most a fifth. With each missed one put at a band edge, it was off by 17% of the gap on average, and a guess of mid-gap by 24%. That leaves out 54 more, which it hadn't settled or hadn't been run for. Of the 33 in hosts other than Ge it missed 2, and was off by 9%, against that guess's 24%."}, "notes": ["Charges from +2 to −4 were calculated, in a supercell of 96 atoms whose images lie 10.6 Å apart. There, at one mean-value k-point, away from Γ, VASP relaxed 66 defect structures with PBEsol, and then, with r²SCAN, the best at each charge that the defect held. A relaxation stops, often at its first step in the second functional, once it is predicted to gain under 4 meV more in the first or 8 meV in the second, and that gain is counted. One that runs out of steps may have up to 50 meV left. The size correction (after Kumagai and Oba) uses a static permittivity of 22 to 28 by axis.", "Each charge's spin was chosen at a k-point that splits degenerate levels, and in PBEsol unless another came close there, so a higher one may be the true one. Only the nearest neighbours are listed, so longer bonds may be left out.", "Spin–orbit coupling is left out, though it is strong in the 5d shell of W, so any level or spin that involves that shell is less sure.", "The remaining notes are on the crystal's structure and ground state.", "The gap in r²SCAN is typically 20 to 30% too narrow, by our tests."], "caution": "Some of these results are doubtful; see the notes after them.", "structure": {"cell": {"a": 5.287, "b": 5.073, "c": 5.098}, "sites": [["Zr", "4a", 0.0306, 0.2336, 0], ["O", "4a", 0.1342, 0.4323, 0.3582], ["O", "4a", 0.2294, 0.9637, 0.7512]], "relaxed_in": "r²SCAN", "starting_structure": "a calculated one from the Materials Project"}, "values": {"host_band_gap_eV": 5.51, "stable_charges": [2, 1, 0, -1, -3, -4], "further_charges_may_be_stable": true, "transition_levels": [{"charges": "+2/+1", "above_valence_band_eV": 2.95, "below_conduction_band_eV": 2.55}, {"charges": "+1/0", "above_valence_band_eV": 3.33, "below_conduction_band_eV": 2.17}, {"charges": "0/-1", "above_valence_band_eV": 4.59, "below_conduction_band_eV": 0.92}, {"charges": "-1/-3", "above_valence_band_eV": 4.95, "below_conduction_band_eV": 0.55}, {"charges": "-3/-4", "above_valence_band_eV": 5.3, "below_conduction_band_eV": 0.2}], "capture_of_a_carrier": {"charge_before": 1, "captures": "hole", "zero_phonon_line_eV": 2.95, "relaxation_energy_eV": 0.93, "mean_phonon_energy_meV": 77, "huang_rhys_factor": 12.2, "classical_barrier_to_nonradiative_capture_eV": 1.09, "emission_peak_if_radiative_eV": 2.02, "emission_width_at_300_K_eV": 0.66}}, "ground_state": {"method": "r²SCAN", "program": "our DFT code", "energy_above_hull_meV_per_atom": 17, "magnetic_order": "none"}, "notes_on_the_results": {"notes": ["VASP then relaxed the perfect cell and seven of the defect's structures in HSE06, on the same lattice. The perfect cell's atoms moved by up to 0.02 Å, which gained 0.04 eV, and the defect's structures were given the same moves beforehand. The valence-band top is the perfect cell's highest level, moved by r²SCAN's step from its k-point to the true top. The gap of 5.51 eV is HSE06's by our DFT code on r²SCAN's structure, plus the 0.01 eV by which relaxing widened it at the cell's k-point.", "With r²SCAN, VASP also relaxed the states that are stable or nearly so in a larger supercell, of 192 atoms whose images lie 14.4 Å apart, and corrected them likewise. That changed their energies by +0.02 eV at +2, −0.01 eV at +1, 0.00 eV at 0, 0.00 eV at −1, +0.03 eV at −2, +0.07 eV at −3 and +0.09 eV at −4. HSE06 wasn't run in that cell, and its energies at those charges are given the same changes.", "As the Fermi level rises through the gap, the defect's charge goes from +2 to +1, then 0, then −1, then −3, then −4. (+2/+1) lies 2.95 eV above the valence-band top and 2.55 eV below the conduction-band bottom. (+1/0) lies 3.33 eV above the valence-band top and 2.17 eV below the conduction-band bottom. (0/−1) lies 4.59 eV above the valence-band top and 0.92 eV below the conduction-band bottom. (−1/−3) lies 4.95 eV above the valence-band top and 0.55 eV below the conduction-band bottom. It takes more than one electron at once, but there the charge −2 lies 0.01 eV higher, so near that a negative U isn't shown. (−3/−4) lies 5.30 eV above the valence-band top and 0.20 eV below the conduction-band bottom.", "Counting from the valence-band top, the study from r²SCAN's energies, in HSE06's gap of 5.50 eV on r²SCAN's structure, has (+2/+1) at 3.13 eV; (+1/0) at 3.41 eV; (0/−1) at 4.66 eV; (−1/−2) at 4.78 eV; (−2/−3) at 4.78 eV; (−3/−4) at 5.20 eV.", "At a charge of +2, it has 7 O at 1.81 to 2.18 Å, where Zr had 7 O at 2.04 to 2.29 Å. At a charge of +1, with one unpaired electron and 90% of the atoms' spin on one W, it has 7 O at 1.93 to 2.20 Å, where Zr had 7 O at 2.04 to 2.29 Å. At a charge of 0, with two unpaired electrons and 92% of the atoms' spin on one W, it has 7 O at 2.04 to 2.26 Å, where Zr had 7 O at 2.04 to 2.29 Å. At a charge of −1, with three unpaired electrons and 89% of the atoms' spin on one W, it has 6 O at 2.07 to 2.20 Å, where Zr had 7 O at 2.04 to 2.29 Å (of which 1 O is now 2.85 Å away), and lies 0.3 Å off the site. At a charge of −3, with one unpaired electron and 87% of the atoms' spin on one W, it has 5 O at 2.02 to 2.29 Å, where Zr had 7 O at 2.04 to 2.29 Å (of which 2 O are now 2.90 to 3.23 Å away), and lies 0.7 Å off the site, and one O atom has moved 0.8 Å off its site.", "The defect's own relaxation in HSE06 gained 0.03 eV at +2, 0.01 eV at +1, 0.01 eV at 0, 0.01 eV at −1, 0.02 eV at −2, 0.02 eV at −3 and 0.04 eV at −4.", "At a charge of +1 the defect can capture a hole from the valence-band top, which frees 2.95 eV. The atoms then move, by 1.7 amu^½ Å in mass-weighted distance, and give 0.93 eV to phonons, so the emission peaks at 2.02 eV. Of that relaxation, 0.30 eV is the correction for the cell's size, mostly for the ions' polarisation beyond it. The motion and its forces are only those within the cell. By the forces that set off that motion, the phonons' mean energy is 77 meV, and so the Huang–Rhys factor is 12. That makes the band 0.63 eV wide at half its height in the cold, and 0.66 eV at 300 K. The two states' parabolas cross 1.1 eV up, which is the classical barrier to capture without light. Any error in HSE06's gap passes into these energies. Stiff modes rule the phonons' mean energy, so the Huang–Rhys factor is a lower bound. This isn't the light of a transition within W's own d or f shells, which wasn't calculated. In our one test, HSE06 put the emission of C in GaN 0.6 eV too low.", "Where W has a partly filled d or f shell, its levels are less sure, since its starting structures and spins come from semilocal functionals, and a hybrid too can misplace such a shell. That near the conduction-band bottom, and at so high a charge, (−3/−4) may not lie in the gap at all, given the error of the correction for the cell's size.", "In the study in r²SCAN, the last electron at a charge of −4 is bound hardly more deeply, if at all, than one that traps itself in the perfect crystal, which gains perhaps 0.28 eV with its self-interaction avoided. So it may belong or pass to the host, and that charge may not be stable. HSE06 often makes so wide a gap too narrow, by a few tenths of an eV or, in the widest, by over 2 eV, so levels may lie further from one edge or both than is given, and one just inside the true gap may be missed.", "The functionals r²SCAN, HSE06 and DD-RSH-CAM agree that this defect can turn positive (a donor level) or negative (an acceptor level), but not on its charges: in r²SCAN it is stable at a charge of +2, +1, 0, −1, −2, −3 and −4; in HSE06 and DD-RSH-CAM at +2, +1, 0, −1, −3 and −4. A level counts here however deep it is, and needn't dope the crystal. Further charges may be stable in HSE06 and DD-RSH-CAM. Of the levels that can be compared, (0/−1) differs most: r²SCAN, HSE06 and DD-RSH-CAM put it 85%, 83% and 77% of the way up their gaps, and differ by 8% of the gap. These results aren't independent: each hybrid starts from r²SCAN's structures and spins and tries no other charge, and r²SCAN takes HSE06's band edges.", "Across a series of dopants on Zr's site in this crystal, r²SCAN, HSE06 and DD-RSH-CAM agree on the trend of the levels that all three give as values. Among 12 dopants, 24 pairs of those levels have the same charges and lie at least 5% of the gap apart in some functional, and all three put 24 of these pairs in the same order. That leaves out any level that one of them doesn't settle, on which they may agree less. On whether a dopant can turn positive, negative, both or neither anywhere in the gap, they agree for 9 of the 10 whose stable charges all three give.", "The remaining notes are on the crystal's structure and ground state.", "The crystal lies 17 meV per atom above another structure of this formula, a measured one (COD 2300296) in space group P2_1/c."]}, "run_times": {"this_property": ["Our DFT code, r²SCAN single point (12 atoms, 72 k-points): 4 s on 4 vCPUs (AMD EPYC).", "Our DFT code, HSE06 single point with band energies (12 atoms, 36 k-points, bands at 8 k-points): 55 s on 16 vCPUs (Intel Xeon).", "Our DFT code, r²SCAN single point with band energies (12 atoms, 128 k-points, bands at 4 k-points): 6 s on 4 vCPUs (AMD EPYC).", "Our DFT code, r²SCAN DFPT Γ-point phonons, permittivity and Born charges with their ground state (12 atoms, 72 k-points, further k-points of its own for the field's response): 13 s on 16 vCPUs (AMD EPYC).", "pydefect, finite-size charge corrections, 70 runs: 2 to 4 s each on 4 vCPUs (AMD EPYC), summing to 3.4 min.", "Its runs, timed or not, include those on the perfect crystal, and the semilocal search for the defect's structures."]}}